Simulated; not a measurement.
{"formula": "BaGa4O7", "space_group": "Pmn2_1", "property": "point defect", "of": {"defect": "Cl on O's site", "site": ["O", "4b", 0.1265, 0.7232, 0.8597]}, "method": {"name": "HSE06 supercell at one k-point, with the atoms held where r²SCAN left them after a search in PBEsol, and corrected for its size", "program": "VASP 6.6.1, with our DFT code for the band gap and the permittivities, and pydefect 0.10.1 for the correction"}, "notes": ["Only the nearest neighbours are listed, so longer bonds may be left out.", "The remaining notes are on the crystal's structure and ground state.", "The gap in r²SCAN is typically 20 to 30% too narrow, by our tests."], "caution": "Some of these results are doubtful; see the notes after them.", "structure": {"cell": {"a": 13.109, "b": 5.237, "c": 4.985}, "sites": [["Ba", "2a", 0, 0.1772, 0], ["Ga", "4b", 0.1172, 0.6782, 0.4955], ["Ga", "4b", 0.249, 0.1871, 0.4841], ["O", "2a", 0, 0.8244, 0.3799], ["O", "4b", 0.1265, 0.7232, 0.8597], ["O", "4b", 0.1282, 0.3399, 0.4109], ["O", "4b", 0.2319, 0.8505, 0.3551]], "relaxed_in": "r²SCAN", "starting_structure": "a calculated one from the Alexandria database"}, "values": {"host_band_gap_eV": 4.58, "stable_charges": [1, 0], "transition_levels": [{"charges": "+1/0", "above_valence_band_eV": 4.55, "below_conduction_band_eV": 0.03, "kind": "shallow donor"}]}, "ground_state": {"method": "r²SCAN", "program": "our DFT code", "energy_above_hull_meV_per_atom": 37, "magnetic_order": "none"}, "notes_on_the_results": {"notes": ["Charges from +1 to −1 were calculated, in a supercell of 96 atoms whose images lie 10.5 Å apart. There, at one mean-value k-point, away from Γ, VASP relaxed 13 defect structures with PBEsol, and then, with r²SCAN, the best at each charge that the defect held. A relaxation stops, often at its first step in the second functional, once it is predicted to gain under 4 meV more in the first or 8 meV in the second, and that gain is counted. One that runs out of steps may have up to 50 meV left. The size correction (after Kumagai and Oba) uses a static permittivity of 10.8 to 15.2 by axis. Of three sites it is on the one that is lowest at a charge of +1, by 0.68 and 1.56 eV in PBEsol. Its other charges were started only there, and on another site its levels may differ. Of the four sites that O has, only three were calculated.", "VASP then ran HSE06 on three of the defect's structures and on the perfect cell, with the atoms held. Those are the states that were stable in r²SCAN or might become so, and the hybrid hasn't tested any other charge. The valence-band top is the perfect cell's highest level, moved by r²SCAN's step from its k-point to the true top, and the gap of 4.6 eV is HSE06's by our DFT code.", "As the Fermi level rises through the gap, the defect's charge goes from +1 to 0. (+1/0) is shallow: no deeper state of its electron was found, and a hydrogen-like model with a calculated band mass of 0.36 free-electron masses binds it by roughly 0.031 eV. No negative state was found to be stable in the gap (though the crossing (+1/−1) lies only 0.03 eV inside the conduction band).", "Counting from the valence-band top, the study from r²SCAN's energies, in the same gap, has (+1/−1) at 4.53 eV.", "At a charge of +1, it has 1 Ga at 2.22 Å, where O had 2 Ga at 1.81 to 1.83 Å (of which 1 Ga is now 2.81 Å away), and lies 0.3 Å off the site, and one Ga atom has moved 1.0 Å away from the defect's site.", "At a charge of −1 the extra electrons spread widely from each of the search's usual starting structures that settled in PBEsol, whose conduction band lies too low. So four distorted starting structures were relaxed again at a k-point where that band lies 0.77 eV higher. The lowest structure that kept those electrons localised was relaxed in r²SCAN at the usual k-point, and kept them there too.", "A shallow level's depth isn't the hybrid's own, since the model takes its mass and permittivity from the study in r²SCAN. HSE06 often makes so wide a gap too narrow, by a few tenths of an eV or, in the widest, by over 2 eV, so levels may lie further from one edge or both than is given, and one just inside the true gap may be missed.", "The remaining notes are on the crystal's structure and ground state.", "The crystal lies 37 meV per atom above another structure of this formula, one built by analogy with a form of BaFe₄O₇, in space group P6_3/m."], "on_the_method": {"known_error": "Twenty donors' levels were 0.13 eV from measured ones on average, but the eight deeper than 0.1 eV were 0.3 off and the worst 1.2."}}, "run_times": {"this_property": ["Our DFT code, r²SCAN single point (24 atoms, 32 k-points): 17 s on 4 vCPUs (AMD EPYC).", "Our DFT code, HSE06 single point (24 atoms, 18 k-points): 84 s on 16 vCPUs (AMD EPYC).", "Our DFT code, r²SCAN single point with band energies (24 atoms, 64 k-points, bands at 4 k-points): 24 s on 4 vCPUs (AMD EPYC).", "Our DFT code, r²SCAN DFPT Γ-point phonons, permittivity and Born charges with their ground state (24 atoms, 32 k-points, further k-points of its own for the field's response): 2.0 min on 16 vCPUs (AMD EPYC).", "pydefect, finite-size charge corrections, 18 runs: 2 to 5 s each on 4 vCPUs (AMD EPYC), summing to 43 s.", "Its runs, timed or not, include those on the perfect crystal, and the semilocal search for the defect's structures."]}}